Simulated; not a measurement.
{"formula": "TiPtGe", "space_group": "F-43m", "property": "Pockels effect", "method": {"name": "r²SCAN perturbation theory for χ⁽²⁾, the Raman tensors, the Born charges and the vibrations at Γ, in a clamped cell at 0 K and at low optical frequency", "program": "The DFT code, with our own scripts for combining those by Veithen, Gonze and Ghosez's formula", "known_error": "In our tests on three crystals whose gaps in r²SCAN are under 1.5 eV, CdSe's r was 0.9 times the measured one, GaAs's 1.4 times, and CuCl's had the wrong sign."}, "notes": ["r is in Voigt's notation, with x, y and z along a, b and c. Symmetry gives the entries that aren't listed, and all change sign in the inverted crystal.", "Each largest value is over all polarisations of the light and directions of the field. The field's sense, which isn't given, is the one that makes r positive, and its parts' signs follow that.", "A field E changes the refractive index n by −n³rE/2.", "A direction in square brackets is a lattice vector's.", "The values leave out spin–orbit coupling.", "The remaining notes are on the crystal's structure and ground state.", "In an intermetallic compound, boride, carbide or silicide of a transition metal, the gap in r²SCAN can be too wide as well as too narrow.", "With spin–orbit coupling a gap in r²SCAN is usually too narrow, so it needn't be nearer the real one than the gap without."], "values": {"largest_r_pm_per_V": 0.55, "largest_n3r_pm_per_V": 40.4, "largest_n3r_over_the_permittivity_along_the_field_pm_per_V": 1.8, "of_the_largest_r": {"light_polarised": "along [111]", "field": "along [111]", "electrons_part_pm_per_V": -0.2, "ions_part_pm_per_V": 0.75, "clamped_permittivity_along_the_field": 22.5, "vibrations_that_give_most": [{"frequency_cm-1": 248, "part_pm_per_V": 0.86, "kinetic_energy": "85% on Ti and 13% on Pt"}, {"frequency_cm-1": 197, "part_pm_per_V": -0.11, "kinetic_energy": "74% on Ge and 25% on Pt"}]}, "r_pm_per_V": {"r41": -0.48}, "electrons_parts_pm_per_V": {"r41": 0.17}, "ions_parts_pm_per_V": {"r41": -0.65}, "refractive_index": 4.177}, "structure": {"cell": {"a": 5.948}, "sites": [["Ti", "4a", 0, 0, 0], ["Pt", "4c", 0.25, 0.25, 0.25], ["Ge", "4b", 0.5, 0.5, 0.5]], "relaxed_in": "r²SCAN", "starting_structure": "a calculated one from the Materials Project"}, "ground_state": {"method": "r²SCAN", "program": "dft", "energy_above_hull_meV_per_atom": 0, "magnetic_order": "none"}, "notes_on_the_results": {"notes": ["The electrons' response keeps r²SCAN's own gap, which is about 1.1 eV on its k-mesh, though a mesh can miss the band edges. The cell is clamped, as above its acoustic resonances, so the part that a piezoelectric strain adds is left out.", "The product n³r is largest for about the same light and field as r.", "The ratio of n³r to the clamped permittivity along the field is largest for about the same light and field as r."]}, "run_times": {"this_property": ["r²SCAN DFPT Raman tensors and χ⁽²⁾ with their ground state (3 atoms, 6×6×6 k-mesh, 8×8×8 k-mesh for the density and further k-points of its own for the field's response): 14 s on 16 vCPUs (AMD EPYC).", "r²SCAN DFPT Γ-point phonons, permittivity and Born charges with their ground state (3 atoms, 7×7×7 k-mesh, 7×7×7 k-mesh for the density and further k-points of its own for the field's response): 13 s on 4 vCPUs (AMD EPYC).", "Together these used 4.6 vCPU-minutes."]}}